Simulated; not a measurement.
{"film": "amorphous Ga₂O₃", "defect": "an oxygen vacancy", "method": "Plane-wave PAW DFT in VASP 6.6.1, with the potentials In_d, Ga_d_GW, Zn, O and H, at 450 eV, in a periodic amorphous cell of about 72 metal atoms, made self-consistent at the one k-point (¼, ¼, ¼). Each run begins with a rough one in PBEsol, which in a charged cell gives a BRMIX warning, as it starts from neutral atoms. Every run is a single point at a structure that r²SCAN relaxed in our DFT code, in a cell that a learned potential had quenched. A defect's structure is a minimum from a search about one site. It needn't be the lowest there, nor its charge the stable one. The cell has one defect for about 100 O, and a uniform background cancels any charge. Its O are matched to the perfect film's by the least movement, which also names any vacant site, and a distance from the defect is from the nearest of that site and its H. r²SCAN and LAK are meta-GGAs, and HSE06 is a screened hybrid. A shift is a core electron's binding energy, as XPS sees it, less its element's mean in the perfect cell. An initial-state shift has no hole, and is that of the depth of r²SCAN's 1s level, for the metals too. A shift with the hole comes from the cost in total energy of taking an electron from one atom's O 1s, In 3d, Ga 2p or Zn 2p shell and out of the cell, while the valence electrons relax, without spin, and the atoms and the other core electrons are held. That cost less the 1s level's depth is set against its mean over eight O, or two atoms of that metal, drawn at random from the perfect cell, and the difference is added to the initial-state shift. A defect's cell is aligned with the perfect one on the levels of the half of the atoms that lie furthest from the defect. The atoms described are any hydroxyl's O, the nearest metal to any H on metal and, where electrons are trapped, the nearby metal or pair of metals whose spheres gain most s electrons in r²SCAN. Beside an H, those must also match the metals that hold the electrons in our DFT code. If that leaves no O or no metal, the most changed one is added, which is that within 4 Å whose 1s level the defect moves most, up or down. In, Ga and Zn count as bonded to O within 2.65, 2.35 and 2.5 Å, and to H within 2.45, 2.2 and 2.25, and H to O within 1.3.", "film's_making": "The film is modelled by 8 cubic, periodic and stoichiometric cells of 180 atoms, with no surface and no hydrogen of their own. A learned potential cooled each from a melt, at 10 K/ps from 1,900 to 700 K, at no pressure. r²SCAN relaxed the cells to zero pressure, though a cube keeps a shear stress of about 1 GPa, and aged them: it put a vacancy (neutral, and +2) or a proton at each O, or a hydride beside each metal atom, relaxed, undid that and relaxed again, and kept any form that was over 0.04 eV lower with no O–O or metal–metal bond. A wider search can still find lower ones. A sputtered or ALD film isn't made so, and its structure may differ.", "known_errors": "An initial-state shift can have the wrong sign beside a defect: in our first 450 or so defects, r²SCAN's hole added 0.4 to 1.0 eV at a hydroxyl, and took 0.3 to 1.0 eV from a metal with trapped electrons, 0.2 ± 0.1 from a hydride's metal and 0.1 ± 0.2 from an O beside a vacancy. Beside a charged defect that was alone, with no free carriers, the shifts would be roughly 0.2 eV higher for each positive charge and lower for each negative one, which can be 100% of them, and that isn't added. The few drawn atoms leave the zero of the shifts with a hole unsure by about 0.04 eV, or 8% of a shift of 0.5 eV. In five defects' cells, a cutoff of 600 eV or four k-points moved r²SCAN's shifts by at most 0.01 eV, or 2% of their mean size. Between gases, such shifts were within about 5% of those of PySCF with all electrons, though each metal had only two or three gases. No larger cell was tried, and no second code has repeated a film.", "lab_check": "Against hydroxyls' measured O 1s shifts in eight crystalline hydroxides and oxyhydroxides, r²SCAN's were 14% (0.16 eV) off on average, mostly too small, which passes our bar of 25%. LAK's and HSE06's were 12% off. In amorphous InGaZnO₄, ZnGa₂O₄ and ZnAl₂O₄, seven separations of O 1s from a metal's line, less the same in that metal's own oxide, were 92% (0.23 eV) off in r²SCAN, which misses that bar, though the sources themselves scatter by 0.1 to 0.3 eV. The shifts of metal–metal bonds in GaSe and InSe had the right sign and were 33% too small, but are too few for a test. No shift at a vacancy or a hydride was checked.", "series": "XPS shifts: oxygen vacancies in amorphous Ga₂O₃", "cell": {"name": "cell 3, site 104", "atoms_with_no_defect": "Ga72 O108", "side_Å": 12.74, "film's_density_g/cm³": 5.26}, "charge": "0", "metals_about_the_vacant_site_in_the_perfect_film": "Ga3", "atoms_within_4_Å_of_the_defect_or_described_below,_by_their_numbers_in_this_cell,_xyz_in_Å": "the vacant site: 0.00 0.00 0.00; Ga 22: -0.36 -0.92 -1.17; Ga 7: 1.46 -0.66 0.58; Ga 6: -0.97 1.39 1.14; O 171: 0.49 0.26 2.22; O 80: 0.59 2.44 0.51; O 175: -1.98 -0.23 1.76; O 85: 1.52 -2.11 -0.71; O 118: -2.15 1.81 -0.26; Ga 24: -0.67 -1.36 2.41; O 90: -2.02 -0.26 -1.99; O 158: 0.10 1.45 -2.58; O 116: 3.01 0.31 0.26; Ga 39: 0.52 2.78 -1.36; O 87: 0.60 -1.09 -2.91; O 166: -1.26 -2.63 -1.27; O 73: -0.50 -3.02 1.54; O 176: 2.23 -2.01 1.73; Ga 17: -3.39 0.41 -0.81; Ga 61: 3.41 1.14 -1.35; Ga 27: -1.55 0.89 -3.42; O 178: -1.95 2.68 2.14; O 130: -3.63 -1.55 -0.45", "atoms": [{"line": "O 1s of atom 171", "is": "the most changed O within 4 Å", "neighbours_(and_how_many_O_each_metal_has)": "Ga at 1.90 Å (4 O), Ga at 2.00 Å (4 O), Ga at 2.12 Å (4 O), Ga at 2.14 Å (5 O)", "from_the_defect_Å": 2.28, "in_the_perfect_film": "Ga at 1.85 Å (4 O), Ga at 1.94 Å (4 O), Ga at 1.99 Å (5 O)", "moved_from_there_Å": 0.3, "initial-state_shift_in_r²SCAN_eV": 1.14, "of_which_the_change_from_the_perfect_film_eV": 0.57, "shift_with_the_hole_eV": {"r²SCAN": 0.64, "LAK": 0.63, "HSE06": 0.65}}, {"line": "Ga 2p of atom 22", "is": "a metal with a share of the trapped electrons", "neighbours": "O at 1.94, 1.96, 2.00 and 2.28 Å; nearest metal Ga at 2.54 Å", "from_the_defect_Å": 1.53, "in_the_perfect_film": "O at 1.81, 1.86, 1.92, 1.94 and 2.10 Å; nearest metal Ga at 2.92 Å", "moved_from_there_Å": 0.3, "s_electrons_gained_in_r²SCAN": 0.12, "initial-state_shift_in_r²SCAN_eV": 0.2, "of_which_the_change_from_the_perfect_film_eV": 0.2, "shift_with_the_hole_eV": {"r²SCAN": -0.38, "LAK": -0.36, "HSE06": -0.43}}, {"line": "Ga 2p of atom 7", "is": "a metal with a share of the trapped electrons", "neighbours": "O at 1.86, 1.94, 1.94 and 2.12 Å; nearest metal Ga at 2.54 Å", "from_the_defect_Å": 1.7, "in_the_perfect_film": "O at 1.84, 1.87, 1.89, 1.99 and 1.99 Å; nearest metal Ga at 2.85 Å", "moved_from_there_Å": 0.24, "s_electrons_gained_in_r²SCAN": 0.06, "initial-state_shift_in_r²SCAN_eV": 0.37, "of_which_the_change_from_the_perfect_film_eV": 0.28, "shift_with_the_hole_eV": {"r²SCAN": -0.13, "LAK": -0.12, "HSE06": -0.15}}], "other_atoms_within_4_Å": {"columns": "the atom (and its neighbours), its distance from the defect in Å, its initial-state shift in r²SCAN, and the change in that from the perfect film, in eV", "rows": ["Ga 6 (5 O) 2.05 0.31 0.40", "O 80 (Ga3) 2.56 0.28 0.19", "O 175 (Ga3) 2.66 0.29 0.24", "O 85 (Ga4) 2.69 -0.35 -0.20", "O 118 (Ga3) 2.82 -0.46 0.07", "Ga 24 (4 O) 2.85 1.03 0.37", "O 90 (Ga4) 2.85 0.13 0.10", "O 158 (Ga3) 2.96 -0.16 0.00", "O 116 (Ga3) 3.04 0.49 -0.05", "Ga 39 (4 O) 3.14 0.41 -0.05", "O 87 (Ga4) 3.17 0.10 -0.20", "O 166 (Ga3) 3.18 0.04 -0.09", "O 73 (Ga3) 3.43 0.70 0.29", "O 176 (Ga3) 3.47 -0.21 -0.16", "Ga 17 (5 O) 3.51 -0.19 -0.01", "Ga 61 (4 O) 3.84 0.05 -0.07", "Ga 27 (5 O) 3.86 0.12 -0.01", "O 178 (Ga3) 3.94 -0.11 0.08", "O 130 (Ga3) 3.98 -0.45 0.00"]}, "initial-state_shifts_in_r²SCAN_of_the_cell's_107_O": {"mean_change_from_the_perfect_film_of_the_14_within_4_Å_eV": 0.06, "greatest_eV": {"here": 1.14, "at_the_same_sites_in_the_perfect_film": 0.9}, "number_over_+0.8_eV": {"here": 2, "at_the_same_sites_in_the_perfect_film": 1}}, "mean_seconds_for_one_hole_on_16_vCPUs,_with_the_last_two_starting_from_r²SCAN's_orbitals": {"the start in PBEsol": 261, "r²SCAN": 324, "LAK": 329, "HSE06": 2653}, "run_times": ["r²SCAN ground state, with core levels and field gradients, in VASP, 2 runs (179 to 180 atoms): 475 to 605 s each on 16 vCPUs (AMD EPYC, Intel Xeon).", "single points with a core hole in r²SCAN, then LAK, then HSE06, in VASP, 3 runs (179 atoms): 2,754 to 5,019 s each on 16 vCPUs (AMD EPYC, Intel Xeon).", "LAK ground state, with core levels and field gradients, in VASP (179 atoms): 501 s on 16 vCPUs (AMD EPYC).", "HSE06 ground state, with core levels and field gradients, in VASP (179 atoms): 2,824 s on 16 vCPUs (Intel Xeon)."]}